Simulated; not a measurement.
{"formula": "PF5", "space_group": "P6_3/mmc", "property": "effective masses", "method": {"name": "r²SCAN+rVV10 without spin–orbit coupling or phonons, as the bare bands' conductivity masses, averaged over each edge's carriers at 300 K", "program": "The DFT code and BoltzTraP2 26.3.1"}, "notes": ["A carrier's mass is the harmonic mean over directions.", "The distance to the next band is the least at one k-point, among the states within 0.1 eV of the edge.", "The remaining notes are on the crystal's structure and ground state.", "In a crystal of molecules, the gap in r²SCAN+rVV10 was typically 35 to 45% narrower than by G₀W₀ in our tests."], "caution": "Some of these results are doubtful; see the notes after them.", "structure": {"cell": {"a": 5.397, "c": 5.934}, "sites": [["P", "2c", "1/3", "2/3", 0.25], ["F", "4f", "1/3", "2/3", 0.5186], ["F", "6h", 0.169, 0.338, 0.25]], "relaxed_in": "r²SCAN+rVV10", "starting_structure": "a calculated one from the Materials Project"}, "values": {"electron_mass_mₑ": 0.69, "electron_masses_by_direction_mₑ": {"in the ab plane": 0.68, "along c": 0.69}, "electron_density_of_states_mass_mₑ": 0.68, "effective_density_of_conduction_states_at_300_K_per_cm3": 1.4e+19, "conduction_bottom_at": "Γ", "distance_to_the_next_conduction_band_eV": 2.01, "hole_mass_mₑ": 14, "hole_masses_by_direction_mₑ": {"in the ab plane": 19, "along c": 8.8}, "hole_density_of_states_mass_mₑ": 18, "effective_density_of_valence_states_at_300_K_per_cm3": 1.9e+21, "valence_top_at": "Γ", "distance_to_the_next_valence_band_eV": 0.0}, "ground_state": {"method": "r²SCAN+rVV10", "program": "dft", "energy_above_hull_meV_per_atom": 0, "magnetic_order": "none"}, "notes_on_the_results": {"notes": ["Two bands meet at the valence top, to within 5 meV.", "The remaining notes are on the crystal's structure and ground state.", "Learned potentials relaxed some other structures of this formula and put them higher, and DFT didn't calculate them, so one may still be lower."], "on_the_method": {"known_error": "We have no test on crystals of molecules or on bands as narrow as its holes', whose masses depend strongly on the functional, and whose real carriers often hop as small polarons."}}, "run_times": {"this_property": ["r²SCAN+rVV10 single point with band energies, 3 runs (12 atoms, 100 k-points): from 8 s to 10 s (both of those: bands at 40 k-points) on 4 vCPUs (AMD EPYC), summing to 26 s.", "r²SCAN+rVV10 single point with band energies, 2 runs (12 atoms, 100 k-points, bands at 320 k-points): 8 s each on 16 vCPUs (AMD EPYC).", "BoltzTraP2, band interpolation and Boltzmann transport (12 atoms, 5 bands, 88 irreducible k-points): 6 s on 4 vCPUs (AMD EPYC).", "Together these used 6.4 vCPU-minutes."]}}